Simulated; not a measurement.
{"stack_from_the_bottom_up": "Mo-terminated Mo3Si(001) | about 7.5 F atoms per nm² | Mo2Si-terminated Mo3Si(001)", "subject": "The electrical resistance and the adhesion of a join that holds foreign atoms, such as an etch, a precursor or the air leaves, as at the floor of a via in a chip's wiring.", "series": ["Conductors on both sides of about 7.5 F atoms per nm² (what changes is the conductor)", "About 7.5 foreign atoms per nm² between two crystals of Mo-terminated Mo3Si(001) (what changes is their element)"], "method": {"structure": "Plane-wave PAW r²SCAN in our DFT code, at 0 K, with a smooth cutoff centred on 570 eV and no spin–orbit coupling. The slab has 117 atoms and 72 Å², with vacuum beyond it and a dipole correction. Its crystals share one plane lattice, at which each bulk was relaxed along the normal. Each lead's outer planes keep that bulk's spacing, and the upper ones move as one block. The rest was relaxed with 12 k-points in the plane and 0.2 eV of Gaussian smearing, without spin.", "search": "The learned potentials PET-MAD-XS and PET-MAD proposed forms, in 2,655 relaxations and short anneals. Those varied each crystal's translation and twin, the foreign atoms' places, those of a compound's unlike atoms, and the number of each lead's atoms at its face (by whole formula units), which come from or go to its bulk. The first, independent searches ended 0.01, 0.22, 0.23 and 0.25 J/m² over PET-MAD's lowest, and others went on from their forms, so a lower one may well exist. r²SCAN relaxed 13 forms, and the lowest that kept both leads' crystals whole is given, whose start PET-MAD had put 0.02 J/m² over its own. The faces, their orientation and the repeat were chosen, and the foreign atoms were kept at the join and from forming a gas's molecules, so their loss wasn't tried.", "resistance": "Landauer transmission at zero bias between two semi-infinite perfect crystals, from plane-wave PAW DFT in our DFT code, in r²SCAN, PBEsol and LAK (the meta-GGA of Lebeda, Aschebrock and Kümmel), all on one structure. The junction's potential comes from a slab of 249 atoms, with about 15 Å or more of each crystal, k-points that span 38 Å or more, a Gaussian smearing of 0.1 eV and no search for lower electronic states. Each crystal's potential comes from a bulk run of its own. The plane waves fade out smoothly around 570 eV in r²SCAN, 510 eV in PBEsol and 570 eV in LAK. The conductance per area, G, is averaged over the electrons' energies at 300 K, with the atoms at rest, and is summed over 72 inequivalent k-points in r²SCAN, on a fixed mesh of 14×10. With G₁ and G₂ the perfect crystals' ballistic conductances, the specific resistance is 1/G − (1/G₁ + 1/G₂)/2, a formula that takes the arriving electrons' directions to be randomised. 1 fΩ m² is 10⁻¹⁵ Ω m².", "adhesion": "The work of separation is the least that was found for a cut at the join, with the foreign atoms free to take any place on either face, so a fast crack may need more. The leads' atoms only relax after each such move, though that can rebuild a face. None comes from or goes to the bulk on parting, so the faces keep any vacancies of the join. The potentials relaxed 878 partings, and r²SCAN their best 6. Those came from two independent searches, whose works agreed within 0.01 J/m². They tried other places for the foreign atoms only in cuts that ran among them or within about a plane of the nearest, though then from any depth, and only relaxed the other cuts. Each half keeps the stack's plane lattice, and was shaken and relaxed by r²SCAN, with no other search for reconstructions. The energies are single points with 24 k-points and 0.15 eV of smearing, extrapolated to none, each with a search for lower electronic states, which tries other magnetic orders in r²SCAN only. PBEsol and RPBE use r²SCAN's structures, scaled evenly to their own mean volume of the two leads."}, "checks_and_errors": {"resistance": "This method missed its lab check. On sharp joins of 27 pairs of elemental metals, the main method differed from the resistances measured in cold, mostly sputtered multilayers by a factor of 1.8 on average, with 16 too high, and several off by over threefold. A magnet counted by a quarter of the sum of its two spins' resistances. Without the 4 pairs that mix most in those samples the mean factor was 1.6. Where two pairs' measurements differ by over 75%, it ordered them rightly 83% of the time. Through a layer of h-BN it was many orders of magnitude under the one measurement, whose transferred sheet may not have been in clean contact. We found no usable measurement for a conducting liner, a residue or a compound's join. As a second code, SIESTA with TBtrans repeated 88 of our smaller junctions in PBEsol, on the same structures and by the same formula. Of those, 53 had a liner or residue, and 81 were drawn at random. It gave no result on 2 more. It hadn't finished 2 more. Our DFT code's whole resistance differed from SIESTA's by a median 1.9%, and by at most 17%.", "adhesion": "Works of adhesion missed our lab check, on 12 similar pairs, nearly all with Cu. Clean cells at 0 K differed from the measurements, most of which were made hot, by 99% of their size on average (10 too high).", "our_tests_of_these_stacks": "In 12 stacks, longer leads with refined k-points moved the resistance by under 4%, but by 9% through graphene. In eight, denser k-points moved the work by under 1%. The structure is far less sure. Nearly tied forms have differed twofold in resistance. In ten such joins a repeat of 1.6 to 2 times the area, with nearly the same amount, changed the resistance by a median 11% and by up to 33%. It changed the work by a median 11% and by up to 43%, except that the weakest join's doubled. Those changes include any misses of the searches. In 12 drawn at random, a search of twice the effort from another seed ended over 0.01 J/m² lower twice and higher twice, by up to 0.09 J/m² (about 4% of a typical work). ", "limits": "A join with foreign atoms is in the lowest form that was found with the conductors' faces free to rearrange, and not as a process would leave it. Leads of one conductor are aligned or twinned, so their clean join has no ordinary grain boundary and little or no resistance, whereas two conductors' has its own. The repeat is too small for wide islands. Semilocal functionals can make an oxide or a halide conduct too well."}, "layers_in_r²SCAN": {"lower Mo3Si": {"crystal": "A15", "surface_cells": 3, "principal_strains_in_the_plane_percent": [0.0, 0.0], "strain_along_the_normal_percent": 0.0}, "F": {"atoms": {"F": 5}, "atoms_per_nm2": 7.0, "range_of_their_heights_A": 2.31}, "upper Mo3Si": {"crystal": "A15", "surface_cells": 3, "principal_strains_in_the_plane_percent": [0.0, 0.0], "strain_along_the_normal_percent": 0.0, "least_angle_between_its_closest_rows_and_those_of_the_crystal_below_deg": 0}, "the_conductor's_atoms_at_the_join_beyond_two_perfect_faces": 4}, "resistance": {"by_method": {"r²SCAN": {"specific_resistance_fOhm_m2": 2.01, "conductance_per_fOhm_m2": 0.3079, "perfect_crystal's_ballistic_conductance_per_fOhm_m2": 0.805, "percent_of_channels_reflected": 61.8, "change_in_the_resistance_on_every_other_k_point_percent": -1.6}, "PBEsol": {"specific_resistance_fOhm_m2": 2.01, "conductance_per_fOhm_m2": 0.3061, "perfect_crystal's_ballistic_conductance_per_fOhm_m2": 0.796, "percent_of_channels_reflected": 61.5, "change_in_the_resistance_on_every_other_k_point_percent": -0.8}, "LAK": {"specific_resistance_fOhm_m2": 2.0, "conductance_per_fOhm_m2": 0.3103, "perfect_crystal's_ballistic_conductance_per_fOhm_m2": 0.818, "percent_of_channels_reflected": 62.1, "change_in_the_resistance_on_every_other_k_point_percent": -1.6}}, "range_across_methods_as_percent_of_their_mean": 0.4, "what_it_adds_to_a_via_of_10_by_10_nm_in_r²SCAN_ohm": 20.1}, "adhesion": {"the weakest cut": {"work_of_separation_J_m2": {"r²SCAN": 2.24, "PBEsol": 2.41, "RPBE": 1.49}, "F_atoms_on_each_half": {"lower": 2, "upper": 3}, "outer_layers_of_each_relaxed_half_ending_at_its_face": {"lower": "6 Mo + 3 Si / 3 Mo / 4 Mo + 2 Si / 2 F", "upper": "6 Mo + 3 Si / 3 Mo / 5 Mo + 2 Si / 1 F / 2 F"}, "work_functions_of_the_parted_faces_in_r²SCAN_eV": {"lower half": 5.36, "upper half": 5.06}}}, "other_low_forms": [{"r²SCAN_energy_over_the_given_form_J_m2": 0.01, "r²SCAN_specific_resistance_fOhm_m2": 1.92, "doubts": ["Some of these results are doubtful; see the notes after them."], "notes_on_the_results": {"doubts": ["In r²SCAN: a crystal's potential in the slab strays from its bulk's by over 0.15 eV somewhere, so the slab may be too short."]}}, {"r²SCAN_energy_over_the_given_form_J_m2": 0.01, "r²SCAN_specific_resistance_fOhm_m2": 1.89, "doubts": ["Some of these results are doubtful; see the notes after them."], "notes_on_the_results": {"doubts": ["In r²SCAN: a crystal's potential in the slab strays from its bulk's by over 0.15 eV somewhere, so the slab may be too short."]}}], "with_copper_for_comparison": {"Cu(111) | about 7.5 F atoms per nm² | Cu(111)": {"specific_resistance_fOhm_m2": {"r²SCAN": 1.11, "PBEsol": 1.05, "LAK": 1.14}, "work_of_separation_J_m2": {"r²SCAN": 1.47, "PBEsol": 1.47, "RPBE": 0.62}, "notes": ["On parting, 1 Cu of the leads moved by over 1 Å (up to 2.7), and the work includes whatever that rebuilding gains."]}}, "bonds_and_charges_in_r²SCAN": {"F": {"its_atoms": {"F": {"atoms": 5, "mean_bader_charge_e": -0.76}}, "their_neighbours": {"F-F": {"shortest_A": 2.42}, "F-Si": {"shortest_A": 1.74, "within_2.02_A": {"for_each_atom": 0.2, "mean_A": 1.74}}, "F-Mo": {"shortest_A": 2.06, "within_2.42_A": {"for_each_atom": 2.2, "mean_A": 2.17}}}, "the_leads'_atoms_within_its_range_of_heights": {"Mo": {"atoms": 4, "mean_bader_charge_e": 0.36}, "Si": {"atoms": 2, "mean_bader_charge_e": -0.62}}, "the_leads'_atoms_that_it_touches_beyond_that_range": {"Si": {"atoms": 1, "mean_bader_charge_e": 0.13}, "Mo": {"atoms": 7, "mean_bader_charge_e": 0.52}}}, "the leads' deeper relaxed planes": {"lower Mo3Si": {"Mo": {"atoms": 18, "mean_bader_charge_e": 0.19}, "Si": {"atoms": 5, "mean_bader_charge_e": -0.6}}, "upper Mo3Si": {"Mo": {"atoms": 16, "mean_bader_charge_e": 0.21}, "Si": {"atoms": 6, "mean_bader_charge_e": -0.6}}}, "net_bader_charge_e_per_nm2": {"F": -5.3}}, "notes": ["From the bottom up, the repeat's layers of atoms around the F are 6 Mo + 3 Si / 3 Mo / 6 Mo + 3 Si / 7 Mo + 2 F + 2 Si (over 1.2 Å) / 5 Mo + 3 F + 2 Si (over 1.2 Å) / 3 Mo / 6 Mo + 3 Si / 3 Mo, with 1.3, 1.1, 2.1, 2.1, 1.2, 1.4 and 1.1 Å between their mean heights. The plane there that the fewest bonds between the leads' atoms cross has 35% as many as in the lower crystal, counting a bond as fading from 2.81 to 3.14 Å.", "In r²SCAN, PBEsol and LAK: a crystal's potential in the slab strays from its bulk's by over 0.15 eV somewhere, so the slab may be too short."], "structure": {"about": "The relaxed slab. Its first 24 atoms and its next 24 are perfect crystal, which the lower and the upper lead continue.", "cell_A": [[6.9069, 0.0, 0.0], [-3.4535, 10.3604, 0.0], [0.0, 0.0, 37.0]], "atoms_A": [["Mo", -2.59, 9.497, 10.163], ["Mo", 4.317, 2.59, 10.163], ["Mo", 0.863, 6.044, 10.163], ["Mo", -0.863, 7.77, 10.163], ["Mo", 6.044, 0.863, 10.163], ["Mo", 2.59, 4.317, 10.163], ["Si", 3.453, 0.0, 10.163], ["Si", 0.0, 3.453, 10.163], ["Si", 3.453, 6.907, 10.163], ["Mo", 1.727, 1.727, 8.942], ["Mo", -1.727, 5.18, 8.942], ["Mo", 1.727, 8.634, 8.942], ["Mo", -0.863, 9.497, 7.721], ["Mo", -0.863, 2.59, 7.721], ["Mo", 2.59, 6.044, 7.721], ["Mo", 4.317, 0.863, 7.721], ["Mo", 0.863, 4.317, 7.721], ["Mo", -2.59, 7.77, 7.721], ["Si", 0.0, 0.0, 7.721], ["Si", 3.453, 3.453, 7.721], ["Si", 0.0, 6.907, 7.721], ["Mo", 1.727, 1.727, 6.5], ["Mo", -1.727, 5.18, 6.5], ["Mo", 1.727, 8.634, 6.5], ["Mo", 1.654, 5.146, 25.35], ["Mo", 5.107, 1.693, 25.35], ["Mo", -1.799, 8.6, 25.35], ["Si", -0.073, 6.873, 26.571], ["Si", 3.381, 3.42, 26.571], ["Si", 3.381, 10.327, 26.571], ["Mo", 0.791, 9.463, 26.571], ["Mo", 4.244, 6.01, 26.571], ["Mo", 0.791, 2.556, 26.571], ["Mo", 2.517, 7.737, 26.571], ["Mo", -0.936, 4.283, 26.571], ["Mo", 2.517, 0.83, 26.571], ["Mo", 1.654, 5.146, 27.792], ["Mo", 5.107, 1.693, 27.792], ["Mo", -1.799, 8.6, 27.792], ["Si", 3.381, 6.873, 29.013], ["Si", -0.073, 3.42, 29.013], ["Si", -0.073, 10.327, 29.013], ["Mo", -0.936, 6.01, 29.013], ["Mo", 2.517, 2.556, 29.013], ["Mo", 2.517, 9.463, 29.013], ["Mo", 0.791, 7.737, 29.013], ["Mo", 4.244, 4.283, 29.013], ["Mo", 0.791, 0.83, 29.013], ["Mo", 1.703, 1.749, 16.517], ["Mo", -0.83, 2.565, 17.399], ["Mo", 1.161, 4.493, 17.413], ["Mo", -2.568, 9.508, 14.967], ["Mo", 4.33, 2.585, 14.964], ["Mo", 0.841, 6.036, 14.963], ["Mo", -0.848, 7.765, 14.935], ["Mo", 6.026, 0.857, 14.983], ["Mo", 2.582, 4.331, 14.99], ["Si", 3.431, 0.018, 15.041], ["Si", 0.039, 3.437, 15.064], ["Si", 3.458, 6.903, 15.009], ["Mo", 1.722, 1.719, 13.899], ["Mo", 5.168, 5.192, 13.966], ["Mo", 1.726, 8.614, 13.912], ["Mo", -0.857, 9.494, 12.598], ["Mo", -0.859, 2.6, 12.605], ["Mo", 2.594, 6.043, 12.577], ["Mo", 4.312, 0.854, 12.594], ["Mo", 0.867, 4.308, 12.603], ["Mo", 4.306, 7.77, 12.569], ["Si", 6.901, -0.005, 12.58], ["Si", 3.454, 3.46, 12.585], ["Si", -0.003, 6.893, 12.585], ["Mo", 1.726, 1.726, 11.425], ["Mo", -1.728, 5.179, 11.464], ["Mo", 1.722, 8.626, 11.428], ["Si", 3.578, 3.405, 17.177], ["Si", -0.012, 3.469, 19.494], ["Si", -0.199, 10.265, 19.511], ["Mo", 4.376, 4.435, 19.35], ["Mo", 2.525, 2.491, 19.299], ["Mo", 2.255, 9.285, 19.36], ["Mo", -0.715, 6.04, 19.316], ["Mo", 4.221, 0.788, 17.416], ["Mo", 0.734, 0.819, 19.348], ["Mo", 1.678, 5.092, 20.411], ["Mo", 5.093, 1.701, 20.248], ["Mo", -1.911, 8.576, 20.411], ["Si", -0.049, 6.89, 21.64], ["Si", 3.398, 3.421, 21.666], ["Si", 3.342, 10.334, 21.668], ["Mo", 0.792, 9.443, 21.723], ["Mo", 4.244, 6.044, 21.724], ["Mo", 0.788, 2.549, 21.756], ["Mo", 2.517, 7.731, 21.802], ["Mo", -0.928, 4.302, 21.757], ["Mo", 2.507, 0.831, 21.765], ["Mo", 1.657, 5.134, 22.862], ["Mo", 5.102, 1.694, 22.811], ["Mo", -1.796, 8.607, 22.852], ["Si", 3.39, 6.866, 24.163], ["Si", -0.082, 3.407, 24.169], ["Si", -0.062, 10.332, 24.159], ["Mo", -0.917, 6.018, 24.12], ["Mo", 2.527, 2.571, 24.13], ["Mo", 2.522, 9.472, 24.125], ["Mo", 0.781, 7.737, 24.136], ["Mo", 4.244, 4.281, 24.123], ["Mo", 0.783, 0.824, 24.132], ["F", 1.128, 7.72, 18.328], ["F", -1.34, 7.157, 17.658], ["F", 3.186, 7.133, 16.709], ["F", 3.664, 7.821, 19.017], ["Mo", 1.581, 8.661, 16.453], ["Si", 3.353, 10.326, 17.222], ["Mo", -1.079, 9.315, 17.26], ["Mo", -1.286, 5.137, 16.669], ["F", 2.621, 5.676, 18.6]]}, "run_times": ["r²SCAN relaxation of a bulk crystal, in our DFT code (8 atoms): 11 s on 16 vCPUs (Intel Xeon).", "r²SCAN relaxation of the bulk crystals on their common plane lattice, in our DFT code (8 atoms): 17 s on 16 vCPUs (Intel Xeon).", "search for the stack's forms with the learned potentials PET-MAD-XS and PET-MAD, 10 runs (117 atoms): 1,433 to 4,515 s each on 16 vCPUs (AMD EPYC, Intel Xeon).", "r²SCAN relaxation of the stack, in our DFT code, 13 runs (117 to 121 atoms): 959 to 3,714 s each on 16 vCPUs (AMD EPYC, Intel Xeon).", "r²SCAN single point of a strained bulk crystal, in our DFT code (8 atoms): 62 s on 16 vCPUs (Intel Xeon).", "r²SCAN single point, in our DFT code, 3 runs (117 atoms): 1,339 to 10,091 s each on 32 vCPUs (AMD EPYC, Intel Xeon).", "search for the weakest cut with the learned potentials PET-MAD-XS and PET-MAD, 2 runs (117 atoms): 454 to 490 s each on 16 vCPUs (AMD EPYC).", "r²SCAN relaxation of one of the parted halves, in our DFT code, 12 runs (54 to 63 atoms): 146 to 462 s each on 16 vCPUs (AMD EPYC, Intel Xeon).", "r²SCAN single point, in our DFT code, 2 runs (58 to 59 atoms): 1,729 to 2,143 s each on 16 vCPUs (Intel Xeon).", "PBEsol relaxation of a bulk crystal, in our DFT code (8 atoms): 15 s on 16 vCPUs (Intel Xeon).", "PBEsol single point, in our DFT code, 2 runs (58 to 59 atoms): 498 to 1,201 s each on 16 vCPUs (Intel Xeon, Intel Xeon 6975P-C).", "RPBE relaxation of a bulk crystal, in our DFT code (8 atoms): 15 s on 16 vCPUs (Intel Xeon).", "RPBE single point, in our DFT code, 2 runs (58 to 59 atoms): 416 to 426 s each on 16 vCPUs (AMD EPYC).", "PBEsol single point, in our DFT code (117 atoms): 38 s on one H100.", "RPBE single point, in our DFT code (117 atoms): 39 s on one H100.", "r²SCAN transmission in our DFT code, 3 runs (249 atoms): 141 to 153 s each on one H100.", "PBEsol transmission in our DFT code (249 atoms): 112 s on one H100.", "LAK transmission in our DFT code (249 atoms): 156 s on one H100."]}